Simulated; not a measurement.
{"material": "amorphous La₅₂Al₄₈ oxynitride with 18% N", "nominal_atomic_percent": {"Al": 20.2, "La": 21.88, "N": 10.42, "O": 47.49}, "how_its_cells_were_made": "The learned potential PET-MAD-S 1.6 cooled 6 melts of about 101 atoms (starting temperature 3500 to 4100 K) at 77 to 90 K/ps, with its pressure corrected to DFT's, to 45% of their starting temperature, and then to 300 K in a few ps. VASP, in r²SCAN+rVV10 without spin, then relaxed each glass's atoms and volume at 0 K. Springs kept the hot anions from pairing. So fast a quench leaves more disorder than a real glass has, and the composition may really crystallise or unmix.", "cell": "Number 5 of 6. One cell's values scatter about the glass's.", "atoms_in_the_cell": {"Al": 20, "La": 23, "N": 11, "O": 48}, "structure": {"method": "A learned potential's quench, last relaxed in r²SCAN+rVV10 by our DFT code.", "cubic_cell_side_angstrom": 11.491, "positions_angstrom": {"Al": [[10.29, 9.33, 8.57], [1.32, 6.62, 1.0], [4.71, 2.98, 3.29], [9.53, 0.47, 6.65], [5.89, 7.54, 7.17], [7.96, 7.52, 9.8], [10.81, 3.95, 1.63], [8.09, 3.3, 3.26], [1.27, 7.93, 9.97], [10.53, 5.35, 9.95], [2.31, 5.11, 3.32], [9.5, 1.05, 1.15], [9.01, 2.89, 6.64], [1.96, 8.57, 3.38], [4.05, 5.51, 8.31], [0.5, 11.17, 2.05], [0.74, 0.77, 7.22], [1.58, 4.72, 10.0], [1.35, 10.8, 10.2], [7.42, 7.6, 4.01]], "La": [[7.61, 11.37, 9.32], [6.7, 9.17, 1.22], [2.13, 2.46, 1.43], [6.82, 4.63, 9.4], [4.82, 5.37, 5.13], [10.65, 8.98, 0.63], [4.78, 6.0, 0.84], [10.99, 2.12, 10.22], [5.89, 2.17, 6.78], [7.25, 0.25, 3.88], [1.45, 7.17, 6.88], [5.06, 9.42, 5.17], [8.41, 5.94, 1.0], [8.94, 6.43, 6.79], [2.81, 0.48, 4.72], [6.37, 1.87, 0.54], [3.7, 10.74, 1.19], [1.04, 3.82, 6.76], [10.68, 1.81, 3.97], [10.69, 9.57, 4.91], [10.98, 6.11, 3.75], [4.6, 8.73, 9.76], [3.46, 1.47, 9.5]], "N": [[1.1, 0.89, 3.24], [9.38, 4.44, 2.7], [3.93, 4.54, 2.73], [9.39, 11.45, 4.94], [8.91, 6.01, 9.9], [3.32, 9.76, 3.61], [1.19, 11.43, 0.39], [0.8, 4.22, 2.74], [8.73, 1.11, 11.0], [10.73, 1.98, 6.71], [6.53, 7.11, 5.54]], "O": [[4.46, 8.49, 0.69], [5.12, 4.33, 7.53], [2.46, 8.05, 8.75], [5.41, 0.19, 5.47], [6.41, 2.97, 2.86], [8.78, 8.24, 1.37], [9.8, 10.88, 7.98], [4.1, 1.49, 0.13], [2.21, 1.75, 6.91], [2.22, 5.42, 0.06], [1.08, 8.02, 4.83], [3.1, 10.63, 10.02], [0.46, 6.41, 9.77], [5.83, 1.84, 9.17], [2.4, 4.97, 8.4], [10.19, 11.1, 1.89], [10.65, 4.38, 11.42], [0.56, 9.44, 2.65], [8.3, 2.93, 5.0], [1.84, 2.98, 10.44], [6.76, 7.41, 11.05], [0.79, 10.94, 6.1], [8.92, 9.0, 9.64], [5.51, 9.2, 7.54], [11.09, 6.69, 1.38], [7.04, 7.02, 8.35], [4.23, 6.8, 7.09], [8.13, 1.41, 7.25], [4.72, 3.05, 5.05], [0.89, 0.53, 8.98], [9.15, 7.45, 4.5], [6.12, 11.43, 1.85], [2.09, 6.85, 2.63], [10.63, 8.22, 7.25], [10.9, 2.2, 1.24], [6.08, 10.39, 10.61], [11.42, 4.11, 8.98], [4.72, 5.89, 9.85], [8.57, 1.72, 2.49], [1.54, 8.16, 0.16], [11.02, 5.5, 6.1], [6.57, 4.37, 0.19], [6.68, 6.77, 2.59], [8.32, 4.23, 7.47], [6.98, 9.34, 3.77], [0.22, 9.4, 9.71], [3.83, 1.54, 2.85], [2.33, 5.35, 5.12]]}}, "density": {"method": "The volume that VASP's r²SCAN+rVV10 gave after the learned potential's quench.", "known_error": "It was 4% from the measured density (root mean square) in 45 oxide glasses and dense films.", "g_per_cm3": 5.1}, "thermal_conductivity": {"method": "Calculated by the harmonic theory of Allen and Feldman, in r²SCAN+rVV10 without spin, by our plane-wave PAW DFT code. That relaxed the cell's atoms again at its volume, to 0.003 eV/Å, and found its force constants by perturbation theory, at 500 eV and Γ. They were interpolated to 4×4×4 wavevectors, with the long-ranged forces of the Born charges. A mode's diffusivity sums its couplings to the others by the heat flux, and we gave that sum's delta function a Gaussian's standard deviation of 1 meV, which is four spacings of the lower half of the modes. The modes have Bose–Einstein statistics, and the structure is frozen at every temperature. Anharmonicity, the long free paths of sound waves, any electrons' heat and a film's interfaces are left out.", "known_error": "It usually reads low, and it failed its check on films. For about 55 bulk oxide glasses at room temperature, it gave a median 0.8 of the measured value, and 0.65 to 1.1 for eight in ten. About a quarter of those were measured as diffusivities, which we multiplied by our own heat capacities. For 19 oxide and nitride films the median was 0.8 too, but that range was 0.5 to 1.6, and it predicted the changes between one laboratory's films no better than assuming none. In–Zn and In–Ga–Zn oxides read 0.45 to 0.75, and no oxide of Hf or Zr could be checked. Other temperatures are nearly unchecked, and the cold values can be much lower still, as Si₃N₄'s was at 100 K.", "at_300_k_w_per_m_k": 0.781, "along_x_y_and_z_at_300_k_w_per_m_k": [0.788, 0.756, 0.8], "by_temperature_w_per_m_k": {"100 K": 0.389, "150 K": 0.544, "200 K": 0.654, "250 K": 0.729, "300 K": 0.781, "400 K": 0.845, "500 K": 0.88, "600 K": 0.9}}, "dielectric_response": {"method": "Perturbation theory in r²SCAN+rVV10 by our DFT code, on a shifted 2×2×2 mesh, with the ions' part from the harmonic modes at Γ. One soft mode can dominate that part in a cell.", "known_error": "These weren't themselves checked against measurements. In 356 oxide cells both constants were a median 2% above those of a method in VASP, whose static constant erred by about 25% against measured oxides. That one was 1.6 to 1.8 times too high for five of nine films with much La or Zr, and only 0.4 to 0.6 of the four highest measured constants, those of Nb₂O₅, SrTa₂O₆, LaLuO₃ and a bismuth borate.", "electronic_dielectric_constant": 4.08, "static_dielectric_constant": 19.9, "mean_born_charges_e": {"Al": 2.57, "La": 3.99, "N": -2.77, "O": -2.35}}, "run_times": ["r²SCAN+rVV10 relaxation, perturbation theory with a field and Allen–Feldman sums in our DFT code (102 atoms): 566 s on 16 vCPUs (AMD EPYC)."]}